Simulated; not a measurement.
{"formula": "La3Ir2Cu3", "space_group": "Cmcm", "property": "Mössbauer parameters", "of": {"nucleus": "193Ir"}, "method": {"name": "r²SCAN", "program": "dft", "known_error": "These runs use's own PAW data, which differ from the ground state's."}, "notes": ["Spin–orbit coupling is left out, which can move the gradients at and beside Ir. In our tests it moved some heavy elements' by next to nothing, and Bi's in Bi₂Se₃ by over half.", "Where the asymmetry is near 1, the signs and Vzz's axis say little."], "values": {"sites": {"Ir": {"isomer_shift_mm_per_s": 2.05, "quadrupole_splitting_mm_per_s": 4.27, "Vzz_1e21_V_per_m2": 25.1, "asymmetry": 0.82, "Vzz_axis": "at 89° to its shortest bond (to Cu)"}}}, "structure": {"cell": {"a": 4.202, "b": 10.749, "c": 15.848}, "sites": [["La", "4c", 0, 0.0932, 0.25], ["La", "8f", 0, 0.3618, 0.0842], ["Ir", "8f", 0, 0.3331, 0.6187], ["Cu", "4c", 0, 0.8009, 0.25], ["Cu", "8f", 0, 0.0754, 0.0558]], "relaxed_in": "r²SCAN", "starting_structure": "a calculated one from the Alexandria database"}, "ground_state": {"method": "r²SCAN", "program": "dft", "energy_above_hull_meV_per_atom": 49, "magnetic_order": "none"}, "notes_on_the_results": {"notes": ["The parameters are for atoms at rest. Velocities are for the γ ray of 73 keV. The splitting has the sign of eQVzz, for the ground level's tabulated quadrupole moment Q of +751 mb (Stone, IAEA, INDC(NDS)-0833, 2021).", "By Löwdin's projections in the DFT code, Ir's d orbitals hold 8.25 electrons, and dxy + dx²−y² − (dxz + dyz)/2 − dz² is −0.02, with z along the axis of Vzz. These counts move charge from anions to cations, so they compare only between sites with like neighbours, and to about 0.03 electron. A positive imbalance makes Vzz more positive, but uneven p orbitals, which aren't counted, often outweigh it.", "The isomer shift is against Ir metal, from the density at the nucleus by a straight line that is fitted to the measured shifts of 7 sites. So few sites make the known error itself unsure, and five of them are complex ions, which we calculated in salts of our own choice."]}, "run_times": {"this_property": ["r²SCAN single point with electric field gradients (16 atoms, 576 k-points): 6.8 min on 4 vCPUs (Intel Xeon).", "r²SCAN single point with electric field gradients on a coarser k-mesh as a check (16 atoms, 288 k-points): 2.3 min on 4 vCPUs (Intel Xeon).", "r²SCAN single point (16 atoms, 288 k-points): 23 s on 16 vCPUs (AMD EPYC).", "Together these used 42 vCPU-minutes."]}}